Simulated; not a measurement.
{"formula": "RbKWS4", "space_group": "P2_1/m", "property": "band gap", "method": {"name": "HSE06, without phonons or spin–orbit coupling, but for the values that name the coupling", "program": "dft", "known_error": "In our tests on 150 semiconductors to which it gave 1 to 4 eV, HSE06 missed the measured gap by 0.3 eV on average, and was up to about 1 eV too narrow in ionic ones."}, "notes": ["HSE06's band edges were sought on its k-mesh, at points where the ground state's bands lie at or near their edges, and where its own levels pointed to a narrower gap. So a place that symmetry doesn't fix is usually taken from those bands, and is only rough.", "The change that spin–orbit coupling makes to the gap is from HSE06 made self-consistent with it.", "Coordinates of k are in the reciprocal axes of the conventional cell."], "values": {"band_gap_eV": 2.82, "gap_type": "indirect, but nearly direct", "valence_top_at": "zone-boundary point k = (0.5, 0, 0)", "conduction_bottom_at": "near k = (0.17, 0, −0.23)", "least_direct_gap_eV": 2.84, "least_direct_gap_at": "zone-boundary point k = (0.5, 0, −0.5)", "band_gap_with_spin_orbit_eV": 2.81, "least_direct_gap_with_spin_orbit_eV": 2.83}, "structure": {"cell": {"a": 6.486, "b": 6.897, "c": 9.627, "beta": 111.09}, "sites": [["Rb", "2e", 0.1298, 0.25, 0.392], ["K", "2e", 0.3007, 0.25, 0.9882], ["W", "2e", 0.6687, 0.25, 0.7758], ["S", "2e", 0.8266, 0.25, 0.0211], ["S", "2e", 0.9178, 0.25, 0.6706], ["S", "4f", 0.4574, -0.0053, 0.7055]], "relaxed_in": "r²SCAN+rVV10", "starting_structure": "a calculated one from the Alexandria database"}, "ground_state": {"method": "r²SCAN+rVV10", "program": "dft", "energy_above_hull_meV_per_atom": 1, "band_gap_eV": 2.23, "band_gap_with_spin_orbit_eV": 2.22, "magnetic_order": "none"}, "run_times": {"this_property": ["HSE06 single point with band energies, 2 runs (14 atoms): 19 s (12 k-points, bands at 3 k-points) and 22 s (24 k-points, bands at 6 k-points) on 16 vCPUs (Intel Xeon).", "HSE06+SOC single point with band energies (14 atoms, 12 k-points, bands at 3 k-points): 1.8 min on 16 vCPUs (Intel Xeon).", "Together these used 39 vCPU-minutes."]}}